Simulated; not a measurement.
{"what": "The passage of one Bi atom through monolayer 1H-WS₂ with a vacancy of one W and three of its S neighbours (cut from the upper face).", "series": ["Metals through monolayer 1H-WS₂ with a vacancy of one W and three of its S neighbours (cut from the upper face) (the metal changes)", "Bi through openings in monolayer 1H-WS₂ (the opening changes)"], "method": "Plane-wave PAW DFT in our DFT code, with a smooth cutoff about 330 eV, Gaussian smearing of 0.01 eV, a dipole correction and a search for lower electronic states at each minimum and top. Structures, and every value that names no other method, are from r²SCAN+rVV10 on Γ alone, at its own lattice constant. The values of HSE06+rVV10, rev-vdW-DF2, RPBE are single points at those structures, and not their own minima or saddles. HSE06's rVV10 has our DFT code's own fitted damping. RPBE has no dispersion. Each value under energies includes the change that r²SCAN+rVV10 gave on a Γ-centred 3×3 k-mesh. The periodic cell is neutral, with one guest, and the sheet free-standing, with no substrate, metal film or field. Energies are static, with no zero-point or thermal terms, and with collinear spin and no spin–orbit coupling.", "search": "The learned potential PET-MAD-S 1.6 proposed the structures: it dropped the atom on up to ten spots of each face (or of one, where they're alike) and put it at 16 random places in the sheet, all within 2.4 Å of the defect's middle, and relaxed 6 ways through, of which 1 had its minima relaxed in DFT. The minima and tops given here were then relaxed in r²SCAN+rVV10, with every atom free and the cell fixed, the tops by a climbing elastic band. The atom was also dropped into the widest channel in r²SCAN+rVV10 itself. The path is the lowest over all those hops, which may be joined through copies by symmetry. Hops that looked far lower than the highest weren't climbed. No path was tried on which the atom stays behind in place of one of the sheet's, so a lower route may exist. The landings and the path were chosen on the coarser k-mesh. In choosing the deepest minimum, one more within 0.15 eV of the lowest was also compared on the finer one.", "lab_check": "The barriers are unchecked, as we found no measured one for a metal's passage through a known opening. Against related measurements, mostly on supported sheets or bulk crystals, r²SCAN+rVV10 missed two of our marks. Taking a top under the free atom's energy plus 0.3 eV as passable, it gave 4 of 5 reported outcomes (3 of them inferred with DFT's help), but not the only one that was blocked, Au at bilayer silica. For K on graphene it gave a binding 46% (0.46 eV) stronger, and a height just over 7% lower, than those on graphite, against marks of 25% and 7%. It met our marks on 6 bond lengths in graphene's holes (1.2% off on average; 4 are EXAFS fits of N-doped carbon powders) and on adatoms' sites and magnetism (5 of 6 right, but not Co's site).", "known_errors": "The search can miss a lower path or minimum. A second one, with other random starts and twice the effort, moved 5 of 58 random cases' barriers by over 0.1 eV: one down by 0.4 eV (53%), and four up by 8 to 14%. Another learned potential led DFT to a barrier over 0.1 eV lower in 2 of 27 (by 4 to 5%), and to such a deeper minimum in 1 of 28 (by 7% of its binding). Cells about twice as large moved 10 barriers by 0.05 eV on average (1.5% of their mean, but 45% of the smallest), and their binding energies by up to 7%, though the cases that depend most on the k-mesh weren't among them. In 4 cases VASP, on the same structures, differed by up to 0.02 eV in the barrier (at most 8%) and up to 0.13 eV in the binding energy (29% of that one).", "definitions": "A minimum counts if the guest has pulled none of the sheet's atoms from its place and lies within 3.2 Å of the defect's axis, or else only where no other was found. A landing is the lowest such one that an atom dropped from that side relaxed into, which can lie within the sheet, or at which the proposed paths stopped at over 2.1 Å from the middle on that side, if the way from there has the same top. A barrier is the path's top over that landing, so it leaves out the energy to get away again afterwards. The binding energy is the free atom's and the empty sheet's, less that of the deepest minimum that counts, which needn't lie on the path. A height is over the sheet's middle plane, as that lies about the atom. The solid metal is rhombohedral Bi.", "empty_sheet": {"cell": "W26S51", "unstrained_lattice_constant_A": 3.17, "faces_are_alike": false, "widest_straight_channel_radius_to_the_nuclei_A": 1.7, "cell_moment_muB": {"r²SCAN+rVV10": 0.0, "HSE06+rVV10": 0.0, "rev-vdW-DF2": 0.0, "RPBE": 0.0}, "highest_filled_and_lowest_empty_level_from_the_upper_vacuum_eV": {"r²SCAN+rVV10": [-5.67, -4.69], "HSE06+rVV10": [-5.92, -4.55]}, "about": "This is the lowest form that was found from starts near the plain cut. One whose atoms have hopped to other sites could be lower.", "largest_move_as_the_opening_relaxed_A": 2.45, "rebuilt": "Its lowest form that was found, which is used here, has moved one S from a height of -1.6 to 0.8 Å."}, "free_atom_moment_muB": {"r²SCAN+rVV10": 3.0, "HSE06+rVV10": 3.0, "rev-vdW-DF2": 3.0, "RPBE": 3.0}, "energies": {"barrier_from_above_eV": {"r²SCAN+rVV10": 1.88, "HSE06+rVV10": 1.92, "rev-vdW-DF2": 1.73, "RPBE": 1.66}, "barrier_from_below_eV": {"r²SCAN+rVV10": 1.8, "HSE06+rVV10": 1.81, "rev-vdW-DF2": 1.66, "RPBE": 1.61}, "binding_energy_eV": {"r²SCAN+rVV10": 2.25, "HSE06+rVV10": 2.71, "rev-vdW-DF2": 2.51, "RPBE": 1.47}, "top_over_the_free_atom_eV": {"r²SCAN+rVV10": -0.37, "HSE06+rVV10": -0.79, "rev-vdW-DF2": -0.78, "RPBE": 0.18}, "deepest_minimum_over_the_solid_metal_eV": {"r²SCAN+rVV10": 0.3}, "top_over_the_solid_metal_eV": {"r²SCAN+rVV10": 2.18}, "deepest_minimum_over_an_adatom_on_the_perfect_sheet_eV": {"r²SCAN+rVV10": -1.97, "HSE06+rVV10": -2.39, "rev-vdW-DF2": -2.18, "RPBE": -1.55}, "top_over_an_adatom_on_the_perfect_sheet_eV": {"r²SCAN+rVV10": -0.09, "HSE06+rVV10": -0.47, "rev-vdW-DF2": -0.45, "RPBE": 0.11}}, "agreement": {"barrier_from_above": "The 4 functionals span 0.26 eV (14% of r²SCAN+rVV10's value), and agree on the sign.", "binding_energy": "The 4 functionals span 1.24 eV (55% of r²SCAN+rVV10's value), and agree on the sign.", "top_over_the_free_atom": "The 4 functionals span 0.97 eV (262% of r²SCAN+rVV10's value), and differ in sign."}, "rates": {"about": "log₁₀ of the passages a second of an atom at the upper landing, by Arrhenius's law with an assumed, and not calculated, attempt frequency of 10¹³ per second. It leaves out getting away on the far side, and the atom's leaving by easier ways.", "at_100_C": {"r²SCAN+rVV10": -12.4, "HSE06+rVV10": -12.9, "rev-vdW-DF2": -10.4, "RPBE": -9.4, "spread_in_decades": 3.5}, "at_400_C": {"r²SCAN+rVV10": -1.1, "HSE06+rVV10": -1.4, "rev-vdW-DF2": 0.0, "RPBE": 0.6, "spread_in_decades": 1.9}}, "landing_from_above": {"height_A": 1.91, "nearest_neighbours_A": {"S": [2.74], "W": [2.84, 2.91]}, "guest_hirshfeld_moment_muB": 0.04, "guest_bader_charge_e": 0.39, "largest_move_of_a_sheet_atom_A": 0.26, "cell_moment_muB": {"r²SCAN+rVV10": 1.0, "HSE06+rVV10": 1.0, "rev-vdW-DF2": 1.0, "RPBE": 1.0}, "highest_filled_and_lowest_empty_level_from_the_upper_vacuum_eV": {"r²SCAN+rVV10": [-5.3, -4.94], "HSE06+rVV10": [-5.58, -4.84]}}, "landing_from_below": {"height_A": -2.29, "nearest_neighbours_A": {"W": [2.85, 2.86]}, "guest_hirshfeld_moment_muB": 0.06, "guest_bader_charge_e": 0.52, "largest_move_of_a_sheet_atom_A": 0.31, "cell_moment_muB": {"r²SCAN+rVV10": 1.0, "HSE06+rVV10": 1.0, "rev-vdW-DF2": 1.0, "RPBE": 1.0}, "highest_filled_and_lowest_empty_level_from_the_upper_vacuum_eV": {"r²SCAN+rVV10": [-5.47, -5.17], "HSE06+rVV10": [-5.74, -5.08]}}, "top_of_the_path": {"height_A": -1.14, "nearest_neighbours_A": {"S": [2.57, 2.63], "W": [2.79, 2.97, 3.23]}, "guest_hirshfeld_moment_muB": 0.13, "guest_bader_charge_e": 0.67, "largest_move_of_a_sheet_atom_A": 1.19, "cell_moment_muB": {"r²SCAN+rVV10": 1.0, "HSE06+rVV10": 1.0, "rev-vdW-DF2": 1.0, "RPBE": 1.0}, "highest_filled_and_lowest_empty_level_from_the_upper_vacuum_eV": {"r²SCAN+rVV10": [-5.53, -5.16], "HSE06+rVV10": [-5.76, -5.07]}, "energy_of_bending_the_sheet_alone_eV": 2.55}, "path": {"about": "From above to below, in r²SCAN+rVV10, without the finer mesh. Energies count from the landing from above, and the images' include the smearing's entropy.", "steps": [{"minimum_eV": 0.0, "height_A": 1.91, "nearest_neighbours_A": {"S": [2.74], "W": [2.84, 2.91]}}, {"hop": "climbed", "top_eV": 1.31, "images_height_A": [1.91, 1.63, 0.95, 0.65, 0.38], "images_eV": [0.0, 0.47, 1.31, 0.95, 0.7], "images_cell_moment_muB": [1.0, 1.0, 1.0, 1.0, 1.0]}, {"minimum_eV": 0.7, "height_A": 0.38, "nearest_neighbours_A": {"S": [2.55], "W": [3.03, 3.04, 3.17, 3.2]}}, {"hop": "climbed", "top_eV": 1.91, "images_height_A": [0.38, 0.02, -0.51, -1.14, -2.04, -2.29], "images_eV": [0.7, 0.85, 1.41, 1.91, 0.98, 0.09], "images_cell_moment_muB": [1.0, 1.0, 1.0, 1.0, 1.0, 1.0]}, {"minimum_eV": 0.09, "height_A": -2.29, "nearest_neighbours_A": {"W": [2.85, 2.86]}}], "crosses_this_far_from_the_axis_A": 0.1}, "structures": {"about": "Cartesian positions in Å, from r²SCAN+rVV10, of the guest and of 24 of the sheet's atoms about its way.", "cell": [[14.265, 8.236, 0.0], [-14.265, 8.236, 0.0], [0.0, 0.0, 17.0]], "empty": ["W 3.17 0.02 -0.01", "S 4.71 -0.87 1.56", "S 4.72 -0.92 -1.58", "S -2.96 1.71 1.44", "S -3.17 1.83 -1.69", "S 1.16 -0.67 0.84", "W -1.57 2.78 -0.19", "S 0.06 1.61 -1.25", "W 1.62 2.80 -0.10", "S 3.09 1.85 1.53", "S 3.17 1.78 -1.62", "S 1.56 4.56 1.51", "W -1.62 -2.80 -0.10", "S -0.05 -3.60 1.53", "S 0.05 -3.64 -1.62", "W 1.57 -2.75 -0.01", "S 3.10 -3.64 1.56", "S 3.16 -3.63 -1.58", "S -3.17 -3.63 1.51", "S -3.15 -3.70 -1.64", "S -4.68 -0.91 1.47", "S -4.79 -0.91 -1.67", "W -3.19 -0.04 -0.19", "S -1.36 -0.86 -1.25"], "landing_from_above": ["Bi -1.34 -0.75 1.97", "W 3.15 0.03 0.00", "S 4.70 -0.88 1.54", "S 4.70 -0.90 -1.58", "S -3.12 1.90 1.49", "S -3.16 1.85 -1.63", "S 1.16 -0.76 0.84", "W -1.57 2.80 -0.10", "S 0.04 1.52 -1.09", "W 1.61 2.80 -0.08", "S 3.08 1.85 1.55", "S 3.16 1.79 -1.61", "S 1.56 4.57 1.52", "W -1.57 -2.83 -0.06", "S 0.02 -3.70 1.50", "S 0.05 -3.65 -1.64", "W 1.61 -2.81 -0.04", "S 3.14 -3.68 1.53", "S 3.19 -3.65 -1.63", "S -3.14 -3.66 1.55", "S -3.19 -3.69 -1.60", "S -4.69 -0.89 1.54", "S -4.73 -0.93 -1.60", "W -3.16 0.06 -0.06", "S -1.51 -0.95 -1.44"], "landing_from_below": ["Bi 1.49 -0.86 -2.18", "W 3.19 0.07 -0.08", "S 4.71 -0.90 1.51", "S 4.75 -0.90 -1.62", "S -2.96 1.71 1.43", "S -3.17 1.83 -1.71", "S 1.32 -0.76 1.09", "W -1.56 2.77 -0.20", "S 0.10 1.63 -1.29", "W 1.62 2.84 -0.12", "S 3.07 1.87 1.51", "S 3.22 1.88 -1.63", "S 1.56 4.58 1.52", "W -1.65 -2.82 -0.13", "S -0.09 -3.60 1.51", "S -0.02 -3.73 -1.63", "W 1.53 -2.80 -0.09", "S 3.13 -3.62 1.51", "S 3.16 -3.66 -1.62", "S -3.18 -3.63 1.52", "S -3.20 -3.73 -1.64", "S -4.66 -0.91 1.47", "S -4.79 -0.91 -1.67", "W -3.18 -0.03 -0.20", "S -1.36 -0.90 -1.30"], "top_of_the_path": ["Bi 0.31 -0.65 -1.15", "W 3.23 -0.02 0.10", "S 4.78 -0.88 1.64", "S 4.73 -0.94 -1.51", "S -2.92 1.62 1.33", "S -3.18 1.87 -1.73", "S 1.46 -0.78 1.39", "W -1.55 2.84 -0.19", "S 0.02 1.94 -1.56", "W 1.58 2.85 -0.09", "S 3.07 1.88 1.57", "S 3.15 1.74 -1.55", "S 1.54 4.58 1.55", "W -1.67 -2.70 -0.32", "S -0.15 -3.53 1.44", "S 0.08 -3.72 -1.67", "W 1.62 -2.82 0.02", "S 3.15 -3.65 1.64", "S 3.21 -3.65 -1.53", "S -3.13 -3.55 1.38", "S -3.22 -3.77 -1.75", "S -4.60 -0.94 1.36", "S -4.89 -0.93 -1.75", "W -3.16 -0.11 -0.37", "S -1.98 -1.11 -2.23"]}, "run_times": ["relaxation with r²SCAN+rVV10 in our DFT code (3 atoms): 5 s on 8 vCPUs (AMD EPYC).", "starting structures, relaxed by the learned potential PET-MAD-S 1.6 (77 atoms): 60 s on 4 vCPUs (AMD EPYC).", "r²SCAN+rVV10 relaxations in our DFT code, with searches for lower electronic states, 32 runs (77 to 78 atoms): 67 to 727 s each on 16 vCPUs (AMD EPYC, AMD EPYC 9755, Intel Xeon).", "a search for resting places and paths, by the learned potential PET-MAD-S 1.6 (78 atoms): 396 s on 8 vCPUs (Intel Xeon).", "r²SCAN+rVV10 climbing elastic band in our DFT code, with a search for lower electronic states at its top, 2 runs (78 atoms): 940 to 1,330 s each on 16 vCPUs (Intel Xeon).", "single points in our DFT code, with searches for lower electronic states, by r²SCAN+rVV10, rev-vdW-DF2, RPBE, 6 runs (1 to 78 atoms): 45 to 1,531 s each on 16 vCPUs (AMD EPYC, AMD EPYC 9755, Intel Xeon).", "HSE06+rVV10 single point in our DFT code, started from r²SCAN+rVV10's, with searches for lower electronic states, 3 runs (78 atoms): 33 to 38 s each on one H100.", "single points in our DFT code, with searches for lower electronic states, by r²SCAN+rVV10 (77 atoms): 531 s on 16 vCPUs (Intel Xeon).", "HSE06+rVV10 single point in our DFT code, started from r²SCAN+rVV10's, with searches for lower electronic states, 2 runs (1 to 77 atoms): 12 to 36 s each on one H200.", "r²SCAN+rVV10 relaxation of the solid metal in our DFT code (2 atoms): 10 s on 8 vCPUs (AMD EPYC)."]}